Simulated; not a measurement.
{"material": "amorphous SiO₂/largely crystalline HfO₂ with an oxide layer of 50% Lu and 50% Pa", "family": "dipole layers between amorphous silica and largely crystalline hafnia", "design": {"dopant": "Lu", "codopant": "Pa", "share": 50}, "added_cations_1e14_per_cm2": {"Lu": 3.63, "Pa": 3.63}, "method": "Learned potentials made this structure. NEP89 quenched the two films, and PET-MAD relaxed them, and then, with every mass set to 25 u, melted the middle of the stack at 5000 K, held it at 3200 K for 4.5 ps, cooled it to 1400 K in 9 ps and then to 100 K, and relaxed it. r²SCAN at 500 eV (PAW, Γ point, dipole correction) then relaxed it for up to 12 steps, towards 0.12 eV/Å. Atoms tagged 0 stayed where the potentials put them, and those tagged 2 moved as one body. The undoped stacks' and crystalline oxides' values were calculated beforehand in the DFT code, with the same PAW files. A threshold shift is the vacuum step of a blank, which is the same stack with a layer of HfO₂, less this stack's.", "check_against_measurements": "This method missed its check: for six elements, differences between mean shifts were 0.32 V off, where 0.25 was allowed and predicting no change gives 0.44. That supports a large change's direction, and not its size. The other quantities are unchecked. No measured shift was compared for Lu. No measured shift was compared for Pa.", "limits": "There is no silicon channel, gate metal or fixed charge, and the layer was put at the interface by hand. The potentials have no explicit long-range electrostatics. PET-MAD's energies favour large dipoles more than r²SCAN's do, so it probably exaggerates differences between layers. The slab's free faces can set its gap. The melt's height is fixed by an assumed volume for each oxide, which the added thickness mostly repeats.", "note": "This is one small glass. Its step scatters from glass to glass by 0.6 to 1.2 V, depending on the layer, so only the mean of many is a prediction. A state's shares are as the DFT code divides it among the atoms, and another division would give other shares.", "zero_of_the_shifts": "The blank only adds HfO₂ to HfO₂, which should shift nothing, yet its vacuum step lies 0.26 ± 0.05 V from that of the stack with no layer, for an unknown cause. So the zero of these shifts is unsure by about that much, and those from the blank were mostly more negative than the measured ones.", "threshold_shift_of_all_cells_V": {"mean": 0.011, "standard_error": 0.061, "cells": 128, "mean_from_the_stack_with_no_layer": 0.276}, "r2SCAN": {"vacuum_step_hafnia_less_silica_eV": -1.755, "slab_gap_eV": 2.604, "highest_filled_state_shares": {"O": 0.92, "Si": 0.0, "Hf": 0.01, "Lu": 0.02, "Pa": 0.05}, "lowest_empty_state_shares": {"O": 0.1, "Si": 0.0, "Hf": 0.01, "Lu": 0.0, "Pa": 0.89}, "threshold_shift_V": 0.294, "largest_force_left_eV_per_angstrom": 0.098, "dopants": {"Lu": {"effective_coordination_number": 5.57, "oxygen_bond_angstrom": 2.242, "share_of_its_oxygens_on_Si": 0.32, "share_of_its_oxygens_on_Hf": 0.64}, "Pa": {"effective_coordination_number": 4.78, "oxygen_bond_angstrom": 2.156, "share_of_its_oxygens_on_Si": 0.27, "share_of_its_oxygens_on_Hf": 0.68}}, "Si_O_Si_bridges": 42, "oxygens_on_one_Si": 12, "O_O_bonds": 0}, "structure_from_the_learned_potentials": {"cell_angstrom": [10.5, 10.5, 29.0], "elements": "O Si O O O O O O O O O O O Si Si Si O O Si Si O O O O Si Si O Si Si O Si O Si O O O O Si O Si Si O O O Si O O O O O Si O O O O O O O Si O Si O Si O O Si Si Si Si O O O Hf O O Hf Hf O O O O O O O O O O O O Hf O O O Hf O Hf O O O O O O Hf O Hf O O Hf Hf Hf O O Hf O O O Hf Hf O O O O Hf O Hf Hf O Hf O Hf O Hf O O Hf Hf O O O Hf O O O Hf Lu O O O O O Lu Pa O O O O Pa Lu O O O O O O Lu Pa Pa O", "tags": "011001110001000011001101111100011001001110000010100101100001111000110011111211222221112122211112112122211122112122221122112121221122211222111212111111111111111111111111", "positions_angstrom": [[9.02, 7.674, 5.924], [9.841, 7.973, 11.294], [2.821, 7.515, 10.74], [6.569, 7.898, 8.534], [5.704, 0.952, 7.576], [7.788, 9.084, 13.428], [6.858, 6.535, 13.546], [2.772, 1.648, 9.606], [7.184, 9.766, 5.986], [5.627, 4.313, 5.358], [6.888, 3.154, 7.243], [9.712, 4.349, 9.968], [9.786, 10.264, 5.884], [10.114, 6.482, 6.262], [3.222, 9.884, 6.204], [6.782, 3.162, 5.614], [8.829, 6.998, 12.207], [1.322, 4.76, 15.301], [4.653, 4.762, 6.624], [9.652, 3.538, 5.898], [5.595, 5.69, 10.11], [0.148, 8.868, 12.35], [3.261, 10.345, 7.756], [5.875, 2.958, 9.612], [7.38, 7.735, 12.639], [1.769, 6.787, 9.748], [1.843, 9.788, 9.963], [8.227, 9.786, 14.787], [9.175, 4.836, 8.52], [6.327, 1.685, 5.124], [5.993, 0.391, 6.052], [6.807, 10.18, 9.891], [2.965, 9.113, 10.943], [0.166, 2.249, 5.757], [3.303, 5.57, 6.199], [0.141, 4.917, 12.45], [5.41, 5.811, 7.59], [2.508, 6.942, 6.616], [4.393, 9.616, 10.422], [5.325, 4.153, 10.665], [7.672, 8.99, 9.213], [2.224, 7.022, 8.209], [3.272, 8.268, 6.124], [9.987, 6.098, 7.854], [8.67, 9.215, 6.414], [1.891, 0.118, 5.583], [8.678, 8.658, 10.429], [4.352, 3.371, 7.46], [5.725, 0.261, 12.422], [10.084, 5.055, 5.452], [0.534, 0.724, 6.286], [0.291, 7.294, 10.205], [1.067, 7.062, 5.905], [3.156, 1.938, 12.425], [5.828, 4.166, 12.202], [8.748, 9.251, 8.036], [8.274, 3.358, 5.043], [9.363, 3.619, 7.482], [5.638, 2.512, 8.049], [3.742, 3.808, 10.648], [5.825, 9.803, 11.159], [1.643, 5.225, 10.08], [0.5, 4.457, 10.941], [4.597, 10.316, 5.484], [0.81, 0.624, 7.916], [6.348, 6.304, 8.789], [2.811, 2.542, 10.954], [9.926, 1.663, 14.885], [2.168, 0.381, 8.806], [7.698, 5.417, 8.784], [9.654, 9.081, 15.189], [1.252, 3.022, 11.242], [9.896, 7.756, 16.769], [1.948, 2.31, 18.469], [4.344, 6.169, 19.611], [1.97, 0.713, 23.525], [0.786, 0.717, 18.058], [4.091, 8.782, 20.096], [3.719, 7.112, 23.956], [3.719, 9.919, 23.897], [7.218, 9.921, 23.905], [7.221, 1.862, 23.955], [3.72, 4.67, 23.902], [8.885, 7.406, 18.513], [7.07, 8.717, 20.258], [3.749, 7.709, 17.502], [8.96, 4.716, 21.949], [2.023, 9.748, 18.396], [8.968, 7.438, 22.141], [8.969, 0.716, 23.527], [5.468, 9.964, 21.943], [6.288, 8.251, 11.574], [4.545, 6.932, 14.9], [6.611, 0.835, 17.199], [9.031, 6.201, 15.819], [1.97, 5.964, 23.529], [9.714, 9.651, 17.774], [6.981, 4.44, 14.928], [8.959, 9.965, 21.943], [6.96, 9.646, 15.834], [7.218, 4.672, 23.91], [5.469, 4.716, 21.948], [5.471, 0.715, 23.529], [9.99, 0.94, 19.578], [5.494, 10.386, 19.837], [1.172, 7.272, 17.402], [3.719, 1.86, 23.955], [0.22, 3.301, 22.429], [8.995, 9.543, 19.641], [1.936, 4.09, 19.585], [1.967, 4.712, 21.947], [2.873, 2.16, 15.222], [3.722, 8.55, 22.426], [1.97, 2.185, 22.137], [5.47, 7.437, 22.144], [1.967, 9.961, 21.942], [2.344, 7.94, 18.975], [8.667, 2.515, 19.303], [0.217, 9.92, 23.895], [0.22, 7.112, 23.955], [9.789, 3.2, 14.431], [0.076, 8.461, 20.311], [0.22, 8.549, 22.425], [0.016, 3.547, 20.245], [7.22, 3.306, 22.432], [5.753, 7.459, 19.041], [7.221, 7.114, 23.958], [3.72, 3.301, 22.429], [5.77, 9.431, 18.059], [5.05, 8.41, 16.092], [0.221, 1.861, 23.954], [8.968, 5.966, 23.532], [5.472, 2.188, 22.143], [7.418, 0.616, 19.418], [5.326, 5.176, 13.954], [5.471, 5.965, 23.533], [8.97, 2.189, 22.141], [0.218, 4.67, 23.9], [0.124, 1.399, 16.322], [5.473, 4.529, 19.854], [7.164, 3.297, 20.348], [1.97, 7.435, 22.14], [3.818, 9.726, 15.153], [7.219, 8.554, 22.429], [8.834, 5.179, 13.953], [2.845, 9.55, 12.5], [4.316, 4.469, 15.662], [6.294, 6.938, 17.177], [5.441, 1.657, 15.837], [0.524, 0.968, 13.847], [2.725, 6.155, 16.072], [9.412, 5.902, 19.905], [8.923, 4.489, 18.443], [2.736, 4.674, 17.822], [5.006, 1.324, 18.507], [1.53, 7.649, 14.784], [1.355, 9.438, 14.043], [4.415, 0.894, 13.937], [5.67, 3.985, 17.938], [7.99, 2.223, 17.459], [1.036, 6.0, 19.664], [7.004, 5.98, 19.763], [8.488, 0.883, 14.754], [3.742, 3.489, 20.307], [7.34, 5.065, 16.915], [1.769, 3.546, 13.808], [3.914, 2.947, 16.995], [3.324, 4.758, 13.334]]}, "structure_after_r2SCAN": {"cell_angstrom": [10.5, 10.5, 29.0], "elements": "O Si O O O O O O O O O O O Si Si Si O O Si Si O O O O Si Si O Si Si O Si O Si O O O O Si O Si Si O O O Si O O O O O Si O O O O O O O Si O Si O Si O O Si Si Si Si O O O Hf O O Hf Hf O O O O O O O O O O O O Hf O O O Hf O Hf O O O O O O Hf O Hf O O Hf Hf Hf O O Hf O O O Hf Hf O O O O Hf O Hf Hf O Hf O Hf O Hf O O Hf Hf O O O Hf O O O Hf Lu O O O O O Lu Pa O O O O Pa Lu O O O O O O Lu Pa Pa O", "tags": "011001110001000011001101111100011001001110000010100101100001111000110011111211222221112122211112112122211122112122221122112121221122211222111212111111111111111111111111", "positions_angstrom": [[9.02, 7.674, 5.924], [9.751, 7.824, 11.217], [2.716, 7.514, 10.763], [6.569, 7.898, 8.534], [5.704, 0.952, 7.576], [7.726, 8.854, 13.219], [6.711, 6.361, 13.39], [2.816, 1.662, 9.524], [7.184, 9.766, 5.986], [5.627, 4.313, 5.358], [6.888, 3.154, 7.243], [9.692, 4.308, 9.956], [9.786, 10.264, 5.884], [10.114, 6.482, 6.262], [3.222, 9.884, 6.204], [6.782, 3.162, 5.614], [8.678, 6.771, 11.963], [1.199, 4.517, 15.194], [4.653, 4.762, 6.624], [9.652, 3.538, 5.898], [5.608, 5.663, 10.108], [0.144, 8.52, 12.359], [3.261, 10.345, 7.756], [5.891, 2.921, 9.606], [7.252, 7.521, 12.447], [1.719, 6.776, 9.72], [1.787, 9.823, 9.975], [8.1, 9.545, 14.593], [9.175, 4.836, 8.52], [6.327, 1.685, 5.124], [5.993, 0.391, 6.052], [6.764, 10.165, 9.861], [2.9, 9.112, 10.928], [0.166, 2.249, 5.757], [3.303, 5.57, 6.199], [0.099, 4.797, 12.414], [5.41, 5.811, 7.59], [2.508, 6.942, 6.616], [4.321, 9.585, 10.371], [5.324, 4.119, 10.612], [7.664, 8.992, 9.199], [2.224, 7.022, 8.209], [3.272, 8.268, 6.124], [9.987, 6.098, 7.854], [8.67, 9.215, 6.414], [1.891, 0.118, 5.583], [8.656, 8.7, 10.446], [4.352, 3.371, 7.46], [5.689, 0.078, 12.397], [10.084, 5.055, 5.452], [0.534, 0.724, 6.286], [0.21, 7.255, 10.079], [1.067, 7.062, 5.905], [3.164, 1.877, 12.3], [5.814, 4.035, 12.144], [8.748, 9.251, 8.036], [8.274, 3.358, 5.043], [9.363, 3.619, 7.482], [5.638, 2.512, 8.049], [3.736, 3.826, 10.552], [5.773, 9.698, 11.08], [1.621, 5.216, 10.069], [0.492, 4.409, 10.895], [4.597, 10.316, 5.484], [0.81, 0.624, 7.916], [6.348, 6.304, 8.789], [2.838, 2.544, 10.866], [9.812, 1.377, 14.654], [2.168, 0.381, 8.806], [7.698, 5.417, 8.784], [9.534, 8.878, 15.002], [1.265, 2.982, 11.158], [9.963, 7.423, 16.441], [1.879, 1.942, 18.194], [4.238, 5.785, 19.434], [1.906, 0.301, 23.254], [0.705, 0.353, 17.821], [3.994, 8.42, 19.897], [3.655, 6.7, 23.685], [3.655, 9.507, 23.626], [7.154, 9.508, 23.634], [7.157, 1.45, 23.684], [3.656, 4.257, 23.631], [8.86, 6.908, 18.164], [7.008, 8.314, 19.982], [3.655, 7.4, 17.383], [8.896, 4.304, 21.678], [1.913, 9.388, 18.195], [8.904, 7.025, 21.87], [8.905, 0.303, 23.256], [5.404, 9.552, 21.672], [6.179, 8.109, 11.399], [4.348, 6.719, 14.741], [6.526, 0.524, 16.995], [8.955, 5.944, 15.554], [1.906, 5.552, 23.258], [9.674, 9.232, 17.55], [6.861, 4.253, 14.819], [8.894, 9.552, 21.672], [6.835, 9.374, 15.628], [7.153, 4.259, 23.639], [5.404, 4.303, 21.677], [5.407, 0.302, 23.257], [9.923, 0.539, 19.336], [5.408, 10.063, 19.612], [1.103, 6.819, 17.368], [3.655, 1.448, 23.684], [0.156, 2.888, 22.158], [8.909, 9.183, 19.387], [1.855, 3.698, 19.383], [1.903, 4.299, 21.675], [2.76, 1.915, 15.036], [3.657, 8.137, 22.155], [1.906, 1.773, 21.866], [5.406, 7.024, 21.872], [1.903, 9.548, 21.671], [2.175, 7.595, 18.875], [8.614, 2.147, 19.082], [0.153, 9.507, 23.623], [0.156, 6.7, 23.684], [9.708, 2.93, 14.254], [0.003, 8.031, 20.029], [0.156, 8.136, 22.154], [-0.057, 3.122, 19.993], [7.156, 2.893, 22.161], [5.578, 7.12, 18.82], [7.157, 6.701, 23.686], [3.656, 2.888, 22.158], [5.626, 9.135, 17.843], [4.877, 8.172, 15.945], [0.157, 1.448, 23.683], [8.904, 5.554, 23.261], [5.408, 1.775, 21.872], [7.349, 0.236, 19.199], [5.196, 4.985, 13.864], [5.407, 5.553, 23.262], [8.906, 1.776, 21.87], [0.154, 4.258, 23.629], [0.074, 0.977, 16.039], [5.401, 4.152, 19.582], [7.088, 2.922, 20.088], [1.906, 7.022, 21.868], [3.57, 9.477, 15.066], [7.155, 8.142, 22.158], [8.657, 4.905, 13.744], [2.783, 9.557, 12.491], [4.187, 4.203, 15.526], [6.149, 6.698, 16.936], [5.307, 1.344, 15.666], [0.388, 0.699, 13.578], [2.634, 5.851, 15.988], [9.335, 5.555, 19.64], [8.858, 4.099, 18.226], [2.684, 4.327, 17.662], [4.959, 1.041, 18.324], [1.225, 7.51, 14.975], [1.249, 9.259, 14.005], [4.236, 0.642, 13.78], [5.629, 3.636, 17.67], [7.997, 1.791, 17.238], [0.934, 5.568, 19.525], [6.897, 5.606, 19.386], [8.353, 0.645, 14.533], [3.68, 3.078, 20.043], [7.3, 4.911, 16.794], [1.646, 3.348, 13.682], [3.819, 2.621, 16.808], [3.176, 4.583, 13.225]]}, "run_times": ["melt and quench of 2 cells with the learned potential PET-MAD, 64 runs (168 atoms): 2,762 to 5,632 s each on 4 vCPUs (AMD EPYC, Intel Xeon).", "r²SCAN relaxation, 128 runs (168 atoms): 359 to 2,607 s each on 16 vCPUs (AMD EPYC, Intel Xeon).", "HSE06 single point, 4 runs (168 atoms): 468 to 1,078 s each on 16 vCPUs (AMD EPYC, Intel Xeon)."]}